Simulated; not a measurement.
{"formula": "ZrMn2", "space_group": "P6_3/mmc", "property": "phonon spectrum", "method": {"name": "harmonic phonons by finite displacements in r²SCAN", "program": "The DFT code for the forces and phonopy 4.13 for the interpolation, with our own scripts for the force constants and sums", "known_error": "In our tests on crystals that r²SCAN makes magnetic metals, the highest optical frequency at Γ, without any longitudinal shift, was typically 4% from the measured one and at worst 19% (12 crystals), but it gave a stable ferromagnet (hcp Co) a large imaginary mode in two programs."}, "notes": ["The force constants are from frozen waves at 10 distinct wavevectors, on a superlattice that is at least 10 Å across.", "The k-mesh stands for a supercell 46 Å across, and not the 48 or more that we aim at in a metal, to keep within our limits on one calculation's memory and time.", "Its magnetic state has less symmetry than its space group, as has any distortion that comes with it, which can split modes, and where it makes two kinds of one named point, the softer is listed.", "The electrons are smeared by 0.15 eV, which weakens any anomaly that comes from the Fermi surface.", "The sums over the modes are given whether or not the crystal survives to each temperature, and leave out anharmonicity, thermal expansion, the electrons' part and the spins' part.", "The k-points can move a metal's low modes far: in our tests a denser mesh raised one by half in one metal, and made a large imaginary one real in another.", "An instability that the Fermi surface causes between the calculated wavevectors could be missed, as could a weak one to a uniform strain.", "The Debye temperature is that of a Debye spectrum with the same mean frequency, and can lie far from the usual one, which rests on the sound waves.", "The dispersion's lines are in the reciprocal axes of the conventional cell, and run from Γ up to the wave that doubles the primitive cell. A point with * is interpolated, which is least sure for the lowest branches, and can make a real mode imaginary. The moments make some equivalent directions unlike. Each line is only one of those, and its indices don't say which.", "The remaining notes are on the crystal's structure and ground state.", "A non-collinear magnetic order, of which none was calculated, may be lower.", "r²SCAN can give a metal moments that are too large, or that the real one lacks, and can choose the wrong order.", "r²SCAN's large moments on Mn made several metals' volumes over 5% too large in our tests."], "caution": "The crystal's structure or ground state is in some doubt; see the notes after the results.", "values": {"has_imaginary_modes": false, "highest_frequency_cm-1": 309, "optical_frequencies_at_gamma_cm-1": [115, 116, 120, 124, 137, 147, 153, 156, 160, 163, 167, 168, 169, 170, 173, 176, 177, 180, 180, 185, 188, 197, 204, 205, 215, 226, 228, 236, 240, 252, 254, 303, 309], "frequencies_at_zone_boundary_cm-1": {"A": [65, 65, 65, 65, 99, 99, 144, 144, 150, 150, 157, 157, 160, 160, 160, 160, 170, 170, 177, 177, 183, 183, 193, 193, 197, 197, 219, 219, 224, 224, 234, 234, 253, 253, 307, 307], "M": [106, 110, 116, 120, 121, 135, 142, 142, 144, 144, 153, 157, 160, 160, 162, 165, 169, 174, 180, 184, 191, 197, 201, 201, 203, 205, 206, 208, 211, 223, 230, 234, 238, 239, 289, 293], "L": [114, 114, 124, 124, 125, 125, 134, 134, 148, 148, 148, 148, 157, 157, 169, 169, 174, 174, 184, 184, 193, 193, 195, 195, 205, 205, 213, 213, 220, 220, 226, 226, 240, 240, 291, 291]}, "dispersion_cm-1": {"(ζ, 0, 0)": {"ζ = 0": [0, 0, 0, 115, 116, 120, 124, 137, 147, 153, 156, 160, 163, 167, 168, 169, 170, 173, 176, 177, 179, 180, 185, 188, 197, 204, 205, 215, 226, 228, 236, 240, 252, 254, 303, 309], "ζ = 1/4*": [60, 61, 95, 117, 122, 135, 137, 139, 146, 147, 150, 156, 160, 161, 169, 170, 174, 174, 178, 181, 182, 185, 188, 192, 197, 202, 210, 216, 225, 227, 231, 239, 248, 249, 290, 295], "ζ = 1/2": [108, 111, 111, 114, 131, 133, 134, 137, 145, 149, 151, 154, 157, 159, 163, 167, 173, 175, 175, 185, 193, 195, 200, 201, 211, 211, 213, 214, 219, 224, 224, 237, 242, 250, 268, 274]}, "(ζ, ζ, 0)": {"ζ = 0": [0, 0, 0, 115, 116, 120, 124, 137, 147, 153, 156, 160, 163, 167, 168, 169, 170, 173, 176, 177, 179, 180, 185, 188, 197, 204, 205, 215, 226, 228, 236, 240, 252, 254, 303, 309], "ζ = 1/3*": [117, 118, 121, 123, 129, 132, 136, 137, 137, 144, 154, 160, 166, 167, 170, 171, 174, 176, 177, 180, 183, 188, 197, 199, 201, 205, 208, 212, 219, 224, 224, 236, 253, 256, 268, 269], "ζ = 1/2": [108, 111, 111, 114, 131, 133, 134, 137, 145, 149, 151, 154, 157, 159, 163, 167, 173, 175, 175, 185, 193, 195, 200, 201, 211, 211, 213, 214, 219, 224, 224, 237, 242, 250, 268, 274]}, "(0, 0, ζ)": {"ζ = 0": [0, 0, 0, 115, 116, 120, 124, 137, 147, 153, 156, 160, 163, 167, 168, 169, 170, 173, 176, 177, 179, 180, 185, 188, 197, 204, 205, 215, 226, 228, 236, 240, 252, 254, 303, 309], "ζ = 1/4*": [33, 33, 53, 94, 94, 133, 133, 139, 144, 152, 155, 155, 162, 162, 164, 168, 169, 174, 176, 178, 181, 182, 187, 190, 196, 203, 211, 216, 223, 231, 236, 236, 253, 254, 305, 309], "ζ = 1/2": [65, 65, 65, 65, 99, 99, 144, 144, 150, 150, 157, 157, 160, 160, 160, 160, 170, 170, 177, 177, 183, 183, 193, 193, 197, 197, 219, 219, 224, 224, 234, 234, 253, 253, 307, 307]}}, "density_of_states": {"bin_width_cm-1": 20, "percent_of_modes": [0, 0, 1, 1, 2, 6, 10, 17, 16, 14, 13, 10, 5, 2, 3, 1]}, "mean_frequency_cm-1": 180, "mean_frequency_by_element_cm-1": {"Zr": 155, "Mn": 192}, "debye_temperature_of_the_mean_frequency_K": 344, "widest_gap_cm-1": 0, "zero_point_energy_meV_per_atom": 33.4, "vibrational_free_energy_meV_per_atom": {"50 K": 33, "100 K": 31, "200 K": 15, "298 K": -12, "600 K": -136, "1000 K": -360}, "vibrational_entropy_J_per_K_mol_atoms": {"50 K": 1.7, "100 K": 8.5, "200 K": 21.4, "298 K": 30.4, "600 K": 47.2, "1000 K": 59.8}, "isochoric_heat_capacity_J_per_K_mol_atoms": {"50 K": 5.0, "100 K": 14.8, "200 K": 21.6, "298 K": 23.3, "600 K": 24.5, "1000 K": 24.8}, "isochoric_specific_heat_at_298_K_J_per_g_K": 0.348, "mean_on_site_force_constant_N_per_m": {"Zr": 136, "Mn": 127}, "rms_displacement_along_one_axis_at_298_K_Å": {"Zr": 0.067, "Mn": 0.072}, "rms_displacement_along_one_axis_at_0_K_Å": {"Zr": 0.036, "Mn": 0.042}, "rms_displacement_by_axis_at_298_K_Å": {"Zr": {"c": 0.067, "perpendicular to c": 0.068}, "Mn": {"c": 0.078, "perpendicular to c": 0.069}}}, "structure": {"cell": {"a": 5.241, "c": 8.384}, "sites": [["Zr", "4f", "1/3", "2/3", 0.069], ["Mn", "2a", 0, 0, 0], ["Mn", "6h", 0.8294, 0.6588, 0.25]], "relaxed_in": "r²SCAN", "starting_structure": "a calculated one from the Materials Project"}, "ground_state": {"method": "r²SCAN", "program": "dft", "energy_above_hull_meV_per_atom": 0, "magnetic_order": "antiferromagnetic"}, "notes_on_the_results": {"notes": ["The zone's boundary is listed only where a wave doubles the cell. The softest mode there has 53% of its kinetic energy on Mn and 47% on Zr, and moves the atoms mostly perpendicular to c.", "The spectrum has no gap wider than 6 cm⁻¹.", "The forces are those of its calculated antiferromagnetic order at 0 K.", "The remaining notes are on the crystal's structure and ground state.", "In its magnetic order, a distortion strains the crystal by up to 1.3% and shifts atoms by up to 0.08 Å, which is averaged out in the structure that is given."]}, "run_times": {"this_property": ["r²SCAN single point, 78 runs (spin-polarised): from 33 s (24 atoms, 192 k-points) to 9.0 min (48 atoms, 96 k-points) on 16 vCPUs (AMD EPYC), summing to 5.6 h.", "phonopy, phonon spectrum and thermal properties from given force constants (12 atoms): 2 s on 4 vCPUs (AMD EPYC).", "phonopy, phonon density of states from given force constants (12 atoms): 2 s on 4 vCPUs (AMD EPYC).", "phonopy, phonon dispersion from given force constants (12 atoms): 2 s on 4 vCPUs (AMD EPYC).", "Together these used 89 vCPU-hours."]}}